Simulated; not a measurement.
{"formula": "ZrNi4Ga", "space_group": "F-43m", "property": "plasma frequency and Fermi velocity", "method": {"name": "r²SCAN", "program": "The DFT code and BoltzTraP2 26.3.1", "known_error": "In our tests on 28 metals, its plasma frequencies missed the measured ones by 13% in the median and were mostly too high, most of all in the magnets Fe and FeSn, at 1.7 and 2.6 times the measured."}, "notes": ["BoltzTraP2 interpolated the bands from 220 irreducible k-points. The sums over the Fermi surface are at 300 K, without spin–orbit coupling. The plasma frequency is Drude's, unscreened. All electrons are taken to have one mean free path λ, which isn't calculated. Correlations that make electrons heavier are left out."], "structure": {"cell": {"a": 6.73}, "sites": [["Zr", "4a", 0, 0, 0], ["Ni", "16e", 0.6244, 0.6244, 0.6244], ["Ga", "4c", 0.25, 0.25, 0.25]], "relaxed_in": "r²SCAN", "starting_structure": "a calculated one from the Alexandria database"}, "values": {"plasma_frequency_eV": 3.18, "rms_fermi_velocity_1e5_m_per_s": 2.44, "resistivity_times_mean_free_path_1e-16_ohm_m2": 13.4}, "ground_state": {"method": "r²SCAN", "program": "dft", "energy_above_hull_meV_per_atom": 36, "magnetic_order": "none"}, "notes_on_the_results": {"notes": ["On their own k-mesh, these sums have 0.82 states per eV and atom at the Fermi level."]}, "run_times": {"this_property": ["r²SCAN single point with band energies, 5 runs (6 atoms, 8×8×8 k-mesh): from 9 s (bands at 45 k-points) to 25 s (bands at 320 k-points) on 4 vCPUs (AMD EPYC), summing to 87 s.", "BoltzTraP2, band interpolation and Boltzmann transport, 3 runs (6 atoms, 6 bands): from 4 s (45 irreducible k-points) to 5 s (220 irreducible k-points) on 4 vCPUs, summing to 13 s.", "Together these used 6.7 vCPU-minutes."]}}